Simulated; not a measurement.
{"formula": "RbTlCo2Br6", "space_group": "C2/c", "property": "relaxed structure and formation energy", "method": {"name": "r²SCAN+U+rVV10 (U = 2.3 eV on Co)", "program": "our DFT code", "known_error": "On oxides and halides with a U in our tests, it missed measured formation enthalpies by 0.03 eV per atom and volumes by 2% on average. Its competing phases and elements may have used any of our builds. Put on one zero, their energies agreed within 0.13 meV per atom in nine of ten, but about one magnetic run in fifty ended in another state."}, "notes": ["A learned potential took the relaxation's first steps, and DFT finished it. No distortion of lower symmetry was looked for, except any that an order of spins or orbitals brings, so the crystal may be unstable against one.", "The values with spin–orbit coupling rest on a further run, with no atom moved and the spins started along c. All the others leave it out. In our tests on six compounds, our DFT code and VASP differed by 0.01 eV per atom on average in the coupling's effect on the formation energy.", "The hull is built from a list of measured and predicted phases of these elements, in the same method. Most of those were relaxed by a learned potential and then loosely by DFT, which in a few left the potential's cell as it was.", "The energies of the metals with a U, and of O₂, F₂ and Cl₂, each have a shift that is fitted to measured formation enthalpies.", "A label such as Br1 counts that element's sites, in the structure's order.", "The formation energy is relative to bcc Rb, hcp Tl, Co's fitted energy and solid Br₂.", "Our list of phases has no other structure of this formula, so none was compared.", "Its gap is called direct or indirect in the zone of the magnetic cell, which is twice as large as the crystal's primitive cell and folds its bands.", "In our tests on five chlorides and bromides, the gap in r²SCAN with a U was up to 1.5 eV too narrow.", "r²SCAN+U+rVV10 can choose the wrong magnetic order, or give one to a crystal that really has none."], "caution": "Some of these results are doubtful; see the notes after them.", "values": {"formation_energy_eV_per_atom": -0.952, "energy_above_hull_meV_per_atom": 56, "band_gap_eV": 2.21, "gap_is_direct": true, "least_direct_gap_eV": 2.21, "density_g_per_cm3": 4.5, "volume_Å3_per_atom": 32.74, "magnetic_order": "antiferromagnetic", "kind_of_order_is_decided_in_this_method": true, "net_moment_μB_per_formula_unit": 0.0, "formation_energy_with_spin_orbit_eV_per_atom": -0.933, "band_gap_with_spin_orbit_eV": 2.17, "dimensions_of_bonding": 3, "is_polar": false, "nearest_neighbours_Å": {"Co–Br": 2.37, "Tl–Br": 3.17, "Rb–Br": 3.49}, "neighbours": {"Rb": "8 Br at 3.49 to 3.89 Å [2 more Br at 4.56 Å]", "Tl": "6 Br (2 at 3.17, 2 at 3.22 and 2 at 3.24 Å)", "Co": "4 Br at 2.37 to 2.49 Å [CoBr₄ tetrahedron, angles 103 to 120°]", "Br1": "1 Co at 2.38 Å, 2 Tl at 3.22 and 3.24 Å and 1 Rb at 3.52 Å", "Br2": "2 Co at 2.48 and 2.49 Å (119° apart) and 2 Rb at 3.60 and 3.89 Å", "Br3": "1 Co at 2.37 Å, 1 Tl at 3.17 Å and 1 Rb at 3.49 Å"}, "lowest_mixture_of_other_formulas": [{"formula": "CoBr2", "space_group": "P-3m1", "share_of_atoms": 0.35, "formation_energy_eV_per_atom": -0.68}, {"formula": "Rb2CoBr4", "space_group": "P2_1/m", "share_of_atoms": 0.35, "formation_energy_eV_per_atom": -1.459, "structure_is_by_analogy": true}, {"formula": "Tl3CoBr5", "space_group": "I4/mcm", "share_of_atoms": 0.3, "formation_energy_eV_per_atom": -0.864, "structure_is_by_analogy": true}], "energy_above_that_mixture_meV_per_atom": 56}, "structure": {"cell": {"a": 14.764, "b": 12.387, "c": 7.575, "beta": 109.05}, "sites": [["Rb", "4e", 0, 0.1987, 0.25], ["Tl", "4e", 0, 0.6422, 0.25], ["Co", "8f", 0.2161, 0.0806, 0.7408], ["Br", "8f", 0.1142, 0.4341, 0.1705], ["Br", "8f", 0.1328, 0.0361, -0.0304], ["Br", "8f", 0.1813, 0.2647, 0.6631]], "relaxed_in": "r²SCAN+U+rVV10 (U = 2.3 eV on Co)", "before_relaxation": {"source": "a calculated one from the Alexandria database", "space_group": "C2/c", "cell": {"a": 14.54, "b": 13.971, "c": 7.497, "beta": 102.6}, "sites": [["Rb", "4e", 0, 0.1825, 0.25], ["Tl", "4e", 0, 0.6045, 0.25], ["Co", "8f", 0.2122, 0.0806, 0.7537], ["Br", "8f", 0.1208, 0.4103, 0.1806], ["Br", "8f", 0.149, 0.0388, 0.0232], ["Br", "8f", 0.1487, 0.2328, 0.6616]]}}, "notes_on_the_results": {"notes": ["The crystal's relaxation moved far from the starting structure.", "Through its 6 Br, Tl shares edges with 2 Tl, and corners with 6 Co. Through its 4 Br, Co shares corners with 3 Tl and 2 Co (Co–Br–Co 119°). That count leaves out Rb.", "Occupations of the d shells' natural orbitals, out of 1 for each spin, with U = 2.3 eV on Co: Co, majority 1.00 × 5 and minority 0.99 × 2, 0.15, 0.10 × 2.", "The electrons with a U may settle in several states, and this is the lowest that a search found in this cell."]}, "run_times": {"relaxation_and_ground_state": ["The learned potential PET-OMat, first guess at the structure, which DFT may not use (20 atoms): 13 s on 4 vCPUs (Intel Xeon).", "Our DFT code, r²SCAN+U+rVV10 single point, 22 runs (spin-polarised): from 7 s (20 atoms, 12 k-points, light settings) to 44 s (40 atoms, 16 k-points, light settings) on 16 vCPUs (Intel Xeon), summing to 8.2 min.", "Our DFT code, r²SCAN+U+rVV10 single point (20 atoms, 12 k-points, light settings): 20 s on 4 vCPUs (Intel Xeon).", "Our DFT code, r²SCAN+U+rVV10 search for the lowest filling of the orbitals, 2 runs (spin-polarised, light settings): 3.5 min (40 atoms, 2 k-points) and 5.5 min (20 atoms, 4 k-points) on 4 vCPUs (Intel Xeon).", "Our DFT code, r²SCAN+U+rVV10 relaxation, 5 runs (spin-polarised): from 27 s (20 atoms, 18 k-points, 2 steps) to 95 s (40 atoms, 40 k-points, 4 steps) on 16 vCPUs (Intel Xeon), summing to 5.0 min.", "Our DFT code, r²SCAN+U+rVV10 single point with band energies, 3 runs (40 atoms, spin-polarised): from 51 s (6 k-points, bands at 16 k-points) to 2.6 min (40 k-points, bands at 56 k-points) on 16 vCPUs (Intel Xeon), summing to 5.1 min.", "Our DFT code, r²SCAN+U+rVV10+SOC single point with band energies (40 atoms, 6 k-points, bands at 16 k-points): 86 s on 16 vCPUs (AMD EPYC).", "Together these used 5.9 vCPU-hours."]}}